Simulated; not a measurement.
{"formula": "Cs3Ge2H4", "space_group": "C2/c", "property": "electric field gradients and quadrupole couplings", "method": {"name": "r²SCAN+rVV10", "program": "dft", "known_error": "In our tests on 74 crystals, none a known magnet or with a U, 83 quadrupole couplings lay typically 10% from the measured ones, but small ones can be far off, and in four salts with nearly degenerate d orbitals Fe's Mössbauer splittings were mostly 1.6 to 3 times too large."}, "notes": ["The gradients are for atoms at rest. Vzz is the tensor's principal value of largest size. A coupling is the size of eQVzz/h, for the isotope's tabulated quadrupole moment Q (Stone, IAEA, INDC(NDS)-0833, 2021). A site's number counts its element's sites in the structure's order.", "The gradients are those of the magnetic state, whose order, uneven filling of the orbitals or slight distortion can give a site a gradient or an asymmetry that the structure's symmetry forbids. Where it makes a site's atoms differ, the largest is given. An NQR line leaves out the hyperfine field of that order, which would split it.", "Our tests had no ²H.", "The remaining notes are on the crystal's structure and ground state.", "r²SCAN+rVV10 can choose the wrong magnetic order, or give one to a crystal that really has none."], "caution": "Some of these results are doubtful; see the notes after them.", "structure": {"cell": {"a": 13.236, "b": 9.542, "c": 9.732, "beta": 106.18}, "sites": [["Cs", "4e", 0, 0.0849, 0.25], ["Cs", "8f", 0.1631, 0.4446, 0.6737], ["Ge", "8f", 0.1578, 0.1969, 0.9819], ["H", "8f", 0.0967, 0.3424, 0.9306], ["H", "8f", 0.1474, 0.1555, 0.8184]], "relaxed_in": "r²SCAN+rVV10", "starting_structure": "a calculated one from the Alexandria database"}, "values": {"sites": {"Cs1": {"Vzz_1e21_V_per_m2": -4.45, "asymmetry": 0.89, "Vzz_axis": "at 83° to the line to its nearest atom, an H", "isotope": "133Cs", "quadrupole_coupling_size_MHz": 0.369, "highest_NQR_line_MHz": 0.072}, "Cs2": {"Vzz_1e21_V_per_m2": -8.94, "asymmetry": 0.51, "Vzz_axis": "at 26° to the line to its nearest atom, an H", "isotope": "133Cs", "quadrupole_coupling_size_MHz": 0.741, "highest_NQR_line_MHz": 0.155}, "Ge": {"Vzz_1e21_V_per_m2": -10.9, "asymmetry": 0.78, "isotope": "73Ge", "quadrupole_coupling_size_MHz": 51.5, "highest_NQR_line_MHz": 8.15}, "H1": {"Vzz_1e21_V_per_m2": 1.0, "asymmetry": 0.1, "isotope": "2H", "quadrupole_coupling_size_MHz": 0.069, "highest_NQR_line_MHz": 0.053}, "H2": {"Vzz_1e21_V_per_m2": 0.99, "asymmetry": 0.06, "isotope": "2H", "quadrupole_coupling_size_MHz": 0.068, "highest_NQR_line_MHz": 0.052}}}, "ground_state": {"method": "r²SCAN+rVV10", "program": "dft", "energy_above_hull_meV_per_atom": 81, "magnetic_order": "antiferromagnetic"}, "notes_on_the_results": {"notes": ["Where the asymmetry is near 1, Vzz's sign and axis say little.", "The remaining notes are on the crystal's structure and ground state.", "Each spin is spread over several atoms or lies between them. The spin density's absolute value adds up to 0.68 μB per formula unit, and the moments within atomic spheres, without their signs, to 0.03. The state that counts as parallel spins has a net moment of 0.78 μB per formula unit."]}, "run_times": {"this_property": ["r²SCAN+rVV10 single point with electric field gradients (18 atoms, 180 k-points, spin-polarised): 2.5 min on 16 vCPUs (Intel Xeon)."]}}